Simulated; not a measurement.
{"formula": "TiNi14Al", "space_group": "P4/mmm", "property": "relaxed structure and formation energy", "method": {"name": "r²SCAN", "program": "dft", "known_error": "On magnetic metals in our tests, it missed measured formation enthalpies by 0.08 eV per atom and volumes by 2% on average. Its competing phases and elements may have used any of our builds. Put on one zero, their energies agreed within 0.13 meV per atom in nine of ten, but about one magnetic run in fifty ended in another state."}, "notes": ["A learned potential took the relaxation's first steps, and DFT finished it. No distortion of lower symmetry was looked for, except any that an order of spins or orbitals brings, so the crystal may be unstable against one.", "The hull is built from a list of measured and predicted phases of these elements, in the same method. Most of those were relaxed by a learned potential and then loosely by DFT, which in a few left the potential's cell as it was.", "In our tests the cohesive energies of 22 transition metals missed by 0.4 eV per atom on average, and a compound carries its elements' errors in proportion.", "The states at the Fermi level are averaged over about 0.1 eV.", "A label such as Ni1 counts that element's sites, in the structure's order.", "The formation energy is relative to ω-Ti (lower in r²SCAN than its usual form), ferromagnetic fcc Ni and fcc Al.", "Our list of phases has no other structure of this formula, so none was compared.", "r²SCAN can give a metal moments that are too large, or that the real one lacks, and can choose the wrong order."], "structure": {"cell": {"a": 4.967, "c": 7.054}, "sites": [["Ti", "1a", 0, 0, 0], ["Ni", "1b", 0, 0, 0.5], ["Ni", "1d", 0.5, 0.5, 0.5], ["Ni", "2e", 0, 0.5, 0.5], ["Ni", "2f", 0, 0.5, 0], ["Ni", "8r", 0.2508, 0.2508, 0.256], ["Al", "1c", 0.5, 0.5, 0]], "relaxed_in": "r²SCAN", "before_relaxation": {"source": "a calculated one from the Alexandria database", "space_group": "P4/mmm", "cell": {"a": 5.023, "c": 7.112}, "sites": [["Ti", "1a", 0, 0, 0], ["Ni", "1b", 0, 0, 0.5], ["Ni", "1d", 0.5, 0.5, 0.5], ["Ni", "2e", 0, 0.5, 0.5], ["Ni", "2f", 0, 0.5, 0], ["Ni", "8r", 0.2508, 0.2508, 0.255], ["Al", "1c", 0.5, 0.5, 0]]}}, "values": {"formation_energy_eV_per_atom": -0.187, "energy_above_hull_meV_per_atom": 40, "cohesive_energy_eV_per_atom": 4.78, "band_gap_eV": 0.0, "states_at_fermi_level_per_eV_per_atom": 1.08, "unenhanced_sommerfeld_coefficient_mJ_per_K2_per_mol_of_atoms": 2.55, "density_g_per_cm3": 8.56, "volume_Å3_per_atom": 10.87, "magnetic_order": "ferromagnetic", "kind_of_order_is_decided_in_this_method": true, "net_moment_μB_per_formula_unit": 7.19, "dimensions_of_bonding": 3, "is_polar": false, "nearest_neighbours_Å": {"Ni–Ni": 2.45, "Ni–Al": 2.48, "Ti–Ni": 2.48}, "neighbours": {"Ti": "12 Ni (4 at 2.48 and 8 at 2.52 Å) [cuboctahedron]", "Ni1, Ni2 and Ni3": "12 Ni at 2.45 to 2.48 Å [cuboctahedron]", "Ni4": "2 Ti at 2.48 Å, 2 Al at 2.48 Å and 8 Ni at 2.52 Å [cuboctahedron]", "Ni5": "10 Ni at 2.45 to 2.52 Å, 1 Al at 2.51 Å and 1 Ti at 2.52 Å [cuboctahedron]", "Al": "12 Ni (4 at 2.48 and 8 at 2.51 Å) [cuboctahedron]"}, "shortest_distances_of_other_pairs_Å": {"Ti–Al": 3.51}, "lowest_mixture_of_other_formulas": [{"formula": "TiNi6Al", "space_group": "P4/mmm", "share_of_atoms": 0.5, "formation_energy_eV_per_atom": -0.454, "structure_is_from": "the Materials Project"}, {"formula": "Ni", "share_of_atoms": 0.5}], "energy_above_that_mixture_meV_per_atom": 40}, "notes_on_the_results": {"notes": ["The relaxed crystal is itself among the listed phases, one from Alexandria."]}, "run_times": {"relaxation_and_ground_state": ["The learned potential PET-OMat, first guess at the structure, which DFT may not use (16 atoms): 8 s on 4 vCPUs (Intel Xeon).", "r²SCAN single point, 14 runs (16 atoms): from 25 s (245 k-points, light settings) to 55 s (245 k-points, spin-polarised, light settings) on 4 vCPUs (Intel Xeon), summing to 9.0 min.", "r²SCAN single point, 13 runs (spin-polarised): from 19 s (32 atoms, 100 k-points, light settings) to 3.5 min (32 atoms, 588 k-points) on 16 vCPUs, summing to 12 min.", "r²SCAN relaxation, 3 runs (spin-polarised): from 23 s (16 atoms, 216 k-points, 5 steps) to 91 s (32 atoms, 128 k-points, 4 steps) on 16 vCPUs (Intel Xeon), summing to 3.2 min.", "r²SCAN single point (16 atoms, 245 k-points, spin-polarised, light settings): 8.4 min on 16 vCPUs (Intel Xeon).", "r²SCAN single point with band energies (16 atoms, 1,176 k-points, bands at 144 k-points, spin-polarised): 92 s on 16 vCPUs (Intel Xeon).", "Together these used 7.4 vCPU-hours."]}}